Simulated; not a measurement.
{"formula": "Ba4InTaO8", "space_group": "Cmmm", "property": "relaxed structure and formation energy", "method": {"name": "r²SCAN", "program": "dft", "known_error": "On oxides and halides in our tests, it missed measured formation enthalpies by 0.07 eV per atom and volumes by 1% on average. Its competing phases and elements may have used one too. Put on one zero, their energies agreed within 0.13 meV per atom in nine of ten, but about one magnetic run in fifty ended in another state."}, "notes": ["A learned potential took the relaxation's first steps, and DFT finished it. No distortion of lower symmetry was looked for, except any that an order of spins or orbitals brings, so the crystal may be unstable against one.", "The values with spin–orbit coupling rest on a further run, with no atom moved. All the others leave it out.", "The hull is built from a list of measured and predicted phases of these elements, in the same method. Most of those were relaxed by a learned potential and then loosely by DFT, which in a few left the potential's cell as it was.", "In our tests the cohesive energies of 22 transition metals missed by 0.4 eV per atom on average, and a compound carries its elements' errors in proportion.", "A label such as Ba1 counts that element's sites, in the structure's order.", "The formation energy is relative to bcc Ba, tetragonal In, bcc Ta and O₂ molecules.", "Our list of phases has no other structure of this formula, so none was compared.", "In a wide-gap oxide of Ti, V, Nb, Ta, Mo or W, the gap in r²SCAN is typically 0 to 15% below the measured edge of absorption, by our tests."], "values": {"formation_energy_eV_per_atom": -2.95, "energy_above_hull_meV_per_atom": 0, "cohesive_energy_eV_per_atom": 5.89, "band_gap_eV": 3.9, "gap_is_direct": false, "least_direct_gap_eV": 3.96, "density_g_per_cm3": 6.97, "volume_Å3_per_atom": 16.56, "magnetic_order": "none", "formation_energy_with_spin_orbit_eV_per_atom": -2.949, "band_gap_with_spin_orbit_eV": 3.9, "least_direct_gap_with_spin_orbit_eV": 3.97, "dimensions_of_bonding": 3, "is_polar": false, "nearest_neighbours_Å": {"Ta–O": 1.98, "In–O": 2.15, "Ba–O": 2.57}, "neighbours": {"Ba1 and Ba2": "9 O at 2.57 to 2.96 Å", "In": "6 O (2 at 2.15 and 4 at 2.19 Å) [InO₆ octahedron]", "Ta": "6 O (4 at 1.98 and 2 at 2.02 Å) [TaO₆ octahedron]", "O1": "1 In at 2.15 Å and 5 Ba (1 at 2.57, 2 at 2.95 and 2 at 2.96 Å)", "O2": "1 Ta at 2.02 Å and 5 Ba (1 at 2.71, 2 at 2.94 and 2 at 2.95 Å)", "O3": "1 Ta at 1.98 Å, 1 In at 2.19 Å (Ta–O–In 179°) and 4 Ba (2 at 2.85 and 2 at 2.87 Å)"}, "shortest_distances_of_other_pairs_Å": {"Ba–Ta": 3.53, "Ba–In": 3.53, "Ba–Ba": 3.89}, "lowest_mixture_of_other_formulas": [{"formula": "Ba2InTaO6", "space_group": "Fm-3m", "share_of_atoms": 0.714, "formation_energy_eV_per_atom": -2.98, "structure_is_from": "the Materials Project"}, {"formula": "BaO", "space_group": "Fm-3m", "share_of_atoms": 0.286, "formation_energy_eV_per_atom": -2.759, "structure_is_from": "the Materials Project"}], "energy_above_that_mixture_meV_per_atom": -33}, "structure": {"cell": {"a": 5.885, "b": 13.358, "c": 5.899}, "sites": [["Ba", "4i", 0, 0.3533, 0], ["Ba", "4j", 0, 0.1458, 0.5], ["In", "2a", 0, 0, 0], ["Ta", "2c", 0.5, 0, 0.5], ["O", "4i", 0, 0.1609, 0], ["O", "4j", 0, 0.3485, 0.5], ["O", "8o", 0.2612, 0, 0.2639]], "relaxed_in": "r²SCAN", "before_relaxation": {"source": "a calculated one, made by putting other elements into a structure from the Materials Project or the Crystallography Open Database and relaxing it with the learned potential PET-OMat", "space_group": "Cmmm", "cell": {"a": 5.974, "b": 13.441, "c": 5.985}, "sites": [["Ba", "4i", 0, 0.3542, 0], ["Ba", "4j", 0, 0.1452, 0.5], ["In", "2a", 0, 0, 0], ["Ta", "2c", 0.5, 0, 0.5], ["O", "4i", 0, 0.1607, 0], ["O", "4j", 0, 0.3479, 0.5], ["O", "8o", 0.2626, 0, 0.2649]]}}, "notes_on_the_results": {"notes": ["Through its 9 O, Ba1 shares faces with 5 Ba, 2 In and 2 Ta, edges with 4 Ba, and corners with 8 Ba and 1 In. Through its 9 O, Ba2 shares faces with 5 Ba, 2 In and 2 Ta, edges with 4 Ba, and corners with 8 Ba and 1 Ta. Through its 6 O, In shares faces with 8 Ba, and corners with 2 Ba and 4 Ta. Through its 6 O, Ta shares faces with 8 Ba, and corners with 2 Ba and 4 In.", "The relaxed crystal is itself among the listed phases, one built by analogy with a form of Ba₄InSbO₈.", "No moments survive from a start with parallel spins.", "The band gap is indirect, from the zone-boundary point k = (0, 1, 0.5) to the zone-boundary point k = (0, 1, 0). The least direct gap lies at the zone-boundary point k = (0, 1, 0). Here k is in the reciprocal axes of the conventional cell."]}, "run_times": {"relaxation_and_ground_state": ["The learned potential PET-MAD, first guess at the structure, which DFT may not use (14 atoms): 11 s on 4 vCPUs (AMD EPYC).", "r²SCAN single point, 3 runs (14 atoms): from 7 s (36 k-points) to 14 s (200 k-points) on 4 vCPUs (AMD EPYC), summing to 32 s.", "r²SCAN relaxation (14 atoms, 36 k-points, 5 steps): 13 s on 4 vCPUs (AMD EPYC).", "r²SCAN single point with band energies (14 atoms, 36 k-points, bands at 73 k-points): 8 s on 16 vCPUs (AMD EPYC).", "r²SCAN single point with band energies (14 atoms, 36 k-points, bands at 31 k-points): 12 s on 4 vCPUs (AMD EPYC).", "r²SCAN+SOC single point with band energies (14 atoms, 36 k-points, bands at 9 k-points): 10 s on 16 vCPUs (AMD EPYC).", "Together these used 9.3 vCPU-minutes."]}}